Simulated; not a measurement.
{"formula": "Pd5TlP", "space_group": "P4/mmm", "property": "Bader charges", "method": {"name": "r²SCAN, with Bader's analysis of the density", "program": "our DFT code", "known_error": "In our tests on over 100 crystals, our DFT code's and VASP's mean charges of an element differed by 0.01 e in the median, and by about 0.3 e at most, in perchlorates, where our DFT code's match a calculation with all the electrons."}, "notes": ["Sites are numbered by element in the order of the structure's list, and are given only where an element's atoms differ by 0.05 e or more.", "A Bader charge is not an oxidation state: in a salt it's usually smaller, and in an alloy it also counts how the atoms share the space.", "Our own script averages the atoms' charges, and gives any maximum of the density on a bond between two like atoms of a non-metal or metalloid to those atoms.", "Electrons between the atoms, as in an electride, count as an atom's unless the density has a maximum there.", "The values leave out spin–orbit coupling."], "values": {"mean_charges_e": {"Pd": -0.1, "Tl": 0.43, "P": 0.05}, "charges_of_unlike_sites_e": {"Pd1": -0.21, "Pd2": -0.07}, "mean_basin_volumes_Å3": {"Pd": 16.2, "Tl": 17.6, "P": 12.5}}, "structure": {"cell": {"a": 3.964, "c": 7.068}, "sites": [["Pd", "1a", 0, 0, 0], ["Pd", "4i", 0, 0.5, 0.3034], ["Tl", "1c", 0.5, 0.5, 0], ["P", "1b", 0, 0, 0.5]], "relaxed_in": "r²SCAN", "starting_structure": "a calculated one from the Materials Project"}, "ground_state": {"method": "r²SCAN", "program": "our DFT code", "energy_above_hull_meV_per_atom": 0, "magnetic_order": "none"}, "run_times": {"this_property": ["Our DFT code, r²SCAN single point with Bader charges (7 atoms, 810 k-points): 21 s on 4 vCPUs (AMD EPYC)."]}}